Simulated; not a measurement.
{"film": "amorphous In–Ga–Zn oxide (In:Ga:Zn = 2:1:3)", "defect": "one added H", "method": "Plane-wave PAW DFT in VASP 6.6.1, with the potentials In_d, Ga_d_GW, Zn, O and H, at 450 eV, in a periodic amorphous cell of about 72 metal atoms, made self-consistent at the one k-point (¼, ¼, ¼). Each run begins with a rough one in PBEsol, which in a charged cell gives a BRMIX warning, as it starts from neutral atoms. Every run is a single point at a structure that r²SCAN relaxed in our DFT code, in a cell that a learned potential had quenched. A defect's structure is a minimum from a search about one site. It needn't be the lowest there, nor its charge the stable one. The cell has one defect for about 100 O, and a uniform background cancels any charge. Its O are matched to the perfect film's by the least movement, which also names any vacant site, and a distance from the defect is from the nearest of that site and its H. r²SCAN and LAK are meta-GGAs, and HSE06 is a screened hybrid. A shift is a core electron's binding energy, as XPS sees it, less its element's mean in the perfect cell. An initial-state shift has no hole, and is that of the depth of r²SCAN's 1s level, for the metals too. A shift with the hole comes from the cost in total energy of taking an electron from one atom's O 1s, In 3d, Ga 2p or Zn 2p shell and out of the cell, while the valence electrons relax, without spin, and the atoms and the other core electrons are held. That cost less the 1s level's depth is set against its mean over eight O, or two atoms of that metal, drawn at random from the perfect cell, and the difference is added to the initial-state shift. A defect's cell is aligned with the perfect one on the levels of the half of the atoms that lie furthest from the defect. The atoms described are any hydroxyl's O, the nearest metal to any H on metal and, where electrons are trapped, the nearby metal or pair of metals whose spheres gain most s electrons in r²SCAN. Beside an H, those must also match the metals that hold the electrons in our DFT code. If that leaves no O or no metal, the most changed one is added, which is that within 4 Å whose 1s level the defect moves most, up or down. In, Ga and Zn count as bonded to O within 2.65, 2.35 and 2.5 Å, and to H within 2.45, 2.2 and 2.25, and H to O within 1.3.", "film's_making": "The film is modelled by 7 cubic, periodic and stoichiometric cells of 162 atoms, with no surface and no hydrogen of their own. A learned potential cooled each from a melt, at 10 K/ps from 1,900 to 700 K, at no pressure. 3 more of this film's cells were dropped for beginning to crystallise. r²SCAN relaxed the cells to zero pressure, though a cube keeps a shear stress of about 1 GPa, and aged them: it put a vacancy (neutral, and +2) or a proton at each O, or a hydride beside each metal atom, relaxed, undid that and relaxed again, and kept any form that was over 0.04 eV lower with no O–O or metal–metal bond. A wider search can still find lower ones. A sputtered or ALD film isn't made so, and its structure may differ.", "known_errors": "An initial-state shift can have the wrong sign beside a defect: in our first 450 or so defects, r²SCAN's hole added 0.4 to 1.0 eV at a hydroxyl, and took 0.3 to 1.0 eV from a metal with trapped electrons, 0.2 ± 0.1 from a hydride's metal and 0.1 ± 0.2 from an O beside a vacancy. Beside a charged defect that was alone, with no free carriers, the shifts would be roughly 0.2 eV higher for each positive charge and lower for each negative one, which can be 100% of them, and that isn't added. The few drawn atoms leave the zero of the shifts with a hole unsure by about 0.04 eV, or 8% of a shift of 0.5 eV. In five defects' cells, a cutoff of 600 eV or four k-points moved r²SCAN's shifts by at most 0.01 eV, or 2% of their mean size. Between gases, such shifts were within about 5% of those of PySCF with all electrons, though each metal had only two or three gases. No larger cell was tried, and no second code has repeated a film.", "lab_check": "Against hydroxyls' measured O 1s shifts in eight crystalline hydroxides and oxyhydroxides, r²SCAN's were 14% (0.16 eV) off on average, mostly too small, which passes our bar of 25%. LAK's and HSE06's were 12% off. In amorphous InGaZnO₄, ZnGa₂O₄ and ZnAl₂O₄, seven separations of O 1s from a metal's line, less the same in that metal's own oxide, were 92% (0.23 eV) off in r²SCAN, which misses that bar, though the sources themselves scatter by 0.1 to 0.3 eV. The shifts of metal–metal bonds in GaSe and InSe had the right sign and were 33% too small, but are too few for a test. No shift at a vacancy or a hydride was checked.", "series": "XPS shifts: added H atoms in amorphous In–Ga–Zn oxide (In:Ga:Zn = 2:1:3)", "cell": {"name": "cell 5, site 88", "atoms_with_no_defect": "In24 Ga12 Zn36 O90", "side_Å": 12.71, "film's_density_g/cm³": 6.06}, "charge": "−1", "hydrogen_is": "a hydroxyl", "atoms_within_4_Å_of_the_defect_or_described_below,_by_their_numbers_in_this_cell,_xyz_in_Å": "H 162: 0.00 0.00 0.00; O 77: 0.31 0.80 -0.54; O 90: -0.54 -1.37 0.64; Zn 59: 0.74 -0.07 -2.40; Ga 30: -2.38 -1.13 0.43; Zn 46: 2.28 1.12 -0.92; O 102: 2.31 -1.50 0.50; In 19: -0.10 2.21 1.91; In 8: 0.78 -2.83 -0.20; Zn 62: -0.12 2.80 -1.02; O 115: 1.68 0.96 2.36; O 110: 0.67 -1.96 -2.31; Ga 34: 2.11 -0.82 2.19; O 101: -2.39 -1.34 -1.59; O 88: -1.31 2.99 0.41; O 118: -3.38 0.53 0.45; Zn 64: -2.38 0.31 -2.50; O 140: -1.47 1.12 2.97; In 6: -0.61 -2.47 2.60; O 161: -0.75 0.33 -3.57; O 74: -2.47 -1.46 2.37; Zn 63: -2.95 2.32 -0.35; O 119: 1.85 3.07 -1.31; O 138: 3.79 0.91 0.22; O 131: 1.03 -1.53 3.49; Zn 52: 2.82 1.02 -3.27", "about_this_form": ["In r²SCAN this form's highest filled level lies over the conduction edge or within 0.3 eV of it, so in a larger cell the band may take its electrons.", "Its H is bonded as at charge +1, and metals nearby trap the two further electrons. Except in Ga-rich films with no In, such forms nearly always lie over their site's form at +1 in HSE06, even with the Fermi level at the conduction edge.", "The film doesn't go back once this defect is undone, so its changes include a lasting rearrangement."], "atoms": [{"line": "O 1s of atom 77", "is": "a hydroxyl's O", "neighbours_(and_how_many_O_each_metal_has)": "Zn at 2.03 Å (3 O), Zn at 2.10 Å (3 O), Zn at 2.10 Å (4 O); H at 1.010 Å", "from_the_defect_Å": 1.01, "in_the_perfect_film": "Zn at 1.85 Å (4 O), Zn at 1.92 Å (5 O), Zn at 2.00 Å (5 O), Zn at 2.03 Å (4 O)", "moved_from_there_Å": 1.61, "initial-state_shift_in_r²SCAN_eV": 0.42, "of_which_the_change_from_the_perfect_film_eV": 0.48, "shift_with_the_hole_eV": {"r²SCAN": 0.61, "LAK": 0.71, "HSE06": 0.58}}, {"line": "Zn 2p of atom 52", "is": "a metal with a share of the trapped electrons", "neighbours": "O at 2.01, 2.01 and 2.12 Å; nearest metal Zn at 2.42 Å", "from_the_defect_Å": 4.44, "in_the_perfect_film": "O at 2.00, 2.07, 2.08, 2.14 and 2.17 Å; nearest metal Zn at 2.97 Å", "moved_from_there_Å": 0.55, "s_electrons_gained_in_r²SCAN": 0.15, "initial-state_shift_in_r²SCAN_eV": 1.04, "of_which_the_change_from_the_perfect_film_eV": 1.12, "shift_with_the_hole_eV": {"r²SCAN": 0.33, "LAK": 0.27, "HSE06": 0.27}}, {"line": "Zn 2p of atom 59", "is": "a metal with a share of the trapped electrons", "neighbours": "O at 1.89, 1.94 and 2.10 Å; nearest metal Zn at 2.44 Å", "from_the_defect_Å": 2.51, "in_the_perfect_film": "O at 1.92, 1.97, 1.97, 2.03 and 2.50 Å; nearest metal Zn at 2.77 Å", "moved_from_there_Å": 0.99, "s_electrons_gained_in_r²SCAN": 0.08, "initial-state_shift_in_r²SCAN_eV": 0.69, "of_which_the_change_from_the_perfect_film_eV": 0.93, "shift_with_the_hole_eV": {"r²SCAN": -0.08, "LAK": -0.17, "HSE06": -0.16}}], "other_atoms_within_4_Å": {"columns": "the atom (and its neighbours), its distance from the defect in Å, its initial-state shift in r²SCAN, and the change in that from the perfect film, in eV", "rows": ["O 90 (In2Ga, was InGaZn) 1.61 -0.40 -0.45", "Ga 30 (5 O) 2.67 0.05 -0.13", "Zn 46 (3 O, was 4 O) 2.70 0.68 0.37", "O 102 (In2Ga, was In2GaZn) 2.80 -0.15 -0.84", "In 19 (5 O) 2.92 -0.30 -0.06", "In 8 (6 O, was 5 O) 2.94 -0.64 -0.80", "Zn 62 (4 O) 2.98 0.03 0.13", "O 115 (In2Ga, was In2GaZn) 3.06 -0.24 -0.72", "O 110 (In2Zn2) 3.10 -0.09 -0.08", "Ga 34 (4 O) 3.15 -0.23 -0.40", "O 101 (In2GaZn, was In2GaZn2) 3.17 0.06 -0.07", "O 88 (InZn2) 3.29 -0.47 -0.19", "O 118 (GaZn3) 3.45 0.50 -0.01", "Zn 64 (4 O) 3.47 -0.15 -0.04", "O 140 (In2Zn) 3.50 -0.76 -0.01", "In 6 (6 O, was 5 O) 3.64 -0.37 -0.34", "O 161 (InZn3) 3.66 -0.16 0.29", "O 74 (In2GaZn, was In2Ga) 3.72 -1.02 -0.28", "Zn 63 (4 O) 3.77 0.10 -0.01", "O 119 (Zn4) 3.82 0.04 0.35", "O 138 (In2Zn2) 3.90 0.09 0.25", "O 131 (InGaZn) 3.95 -0.15 -0.35"]}, "initial-state_shifts_in_r²SCAN_of_the_cell's_89_O_other_than_a_hydroxyl's": {"mean_change_from_the_perfect_film_of_the_13_within_4_Å_eV": -0.16, "greatest_eV": {"here": 0.75, "at_the_same_sites_in_the_perfect_film": 0.69}, "number_over_+0.8_eV": {"here": 0, "at_the_same_sites_in_the_perfect_film": 0}}, "rough_addition_to_the_shifts_beside_the_defect_if_it_were_alone,_with_no_background_or_free_carriers,_as_a_point_charge_in_the_film's_calculated_static_permittivity_eV": -0.19, "mean_seconds_for_one_hole_on_16_vCPUs,_with_the_last_two_starting_from_r²SCAN's_orbitals": {"the start in PBEsol": 230, "r²SCAN": 398, "LAK": 508, "HSE06": 2378}, "run_times": ["r²SCAN ground state, with core levels and field gradients, in VASP, 2 runs (162 to 163 atoms): 600 to 831 s each on 16 vCPUs (AMD EPYC).", "single points with a core hole in r²SCAN, then LAK, then HSE06, in VASP, 3 runs (163 atoms): 3,287 to 3,791 s each on 16 vCPUs (AMD EPYC, Intel Xeon).", "LAK ground state, with core levels and field gradients, in VASP (163 atoms): 900 s on 16 vCPUs (AMD EPYC).", "HSE06 ground state, with core levels and field gradients, in VASP (163 atoms): 3,464 s on 16 vCPUs (Intel Xeon)."]}